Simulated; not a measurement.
{"formula": "KAuI4", "space_group": "P2_1/c", "property": "Mössbauer parameters", "of": {"nucleus": "197Au"}, "method": {"name": "r²SCAN+rVV10", "program": "dft", "known_error": "Those of linear gold(I) were 11 to 38% too small, and those of square-planar gold(III) up to 1.9 mm/s off, most of all where the measured one is near zero."}, "notes": ["Spin–orbit coupling is left out, which can move the gradients at and beside Au and I. In our tests it moved some heavy elements' by next to nothing, and Bi's in Bi₂Se₃ by over half."], "caution": "The crystal's structure or ground state is in some doubt; see the notes after the results.", "values": {"sites": {"Au1": {"isomer_shift_mm_per_s": null, "quadrupole_splitting_mm_per_s": 1.42, "Vzz_1e21_V_per_m2": 13.4, "asymmetry": 0.09, "Vzz_axis": "at 90° to its shortest bond (to I)"}, "Au2": {"isomer_shift_mm_per_s": null, "quadrupole_splitting_mm_per_s": 0.74, "Vzz_1e21_V_per_m2": 6.85, "asymmetry": 0.26, "Vzz_axis": "at 86° to its shortest bond (to I)"}}}, "structure": {"cell": {"a": 9.675, "b": 6.956, "c": 14.173, "beta": 104.1}, "sites": [["K", "4e", 0.1942, 0.0663, 0.6836], ["Au", "2a", 0, 0, 0], ["Au", "2b", 0.5, 0, 0], ["I", "4e", 0.0871, 0.5723, 0.6892], ["I", "4e", 0.1572, 0.7052, 0.9646], ["I", "4e", 0.3548, 0.2032, 0.4091], ["I", "4e", 0.505, 0.6547, 0.3299]], "relaxed_in": "r²SCAN+rVV10", "starting_structure": "a measured one from the Crystallography Open Database"}, "ground_state": {"method": "r²SCAN+rVV10", "program": "dft", "energy_above_hull_meV_per_atom": 0, "magnetic_order": "none"}, "notes_on_the_results": {"notes": ["The parameters are for atoms at rest. Velocities are for the γ ray of 77.3 keV. The splitting has the sign of eQVzz, for the ground level's tabulated quadrupole moment Q of +547 mb (Stone, IAEA, INDC(NDS)-0833, 2021). A site's number counts its element's sites in the structure's order.", "At Au1 the isomer shift comes out as +0.86 mm/s.", "At Au2 the isomer shift comes out as +0.72 mm/s.", "By Löwdin's projections in the DFT code, Au1's d orbitals hold 9.53 electrons, and dxy + dx²−y² − (dxz + dyz)/2 − dz² is −0.36, with z along the axis of Vzz; Au2's d orbitals hold 9.51 electrons, and dxy + dx²−y² − (dxz + dyz)/2 − dz² is −0.39, with z along the axis of Vzz. These counts move charge from anions to cations, so they compare only between sites with like neighbours, and to about 0.03 electron. A positive imbalance makes Vzz more positive, but uneven p orbitals, which aren't counted, often outweigh it.", "The isomer shift is against a source in Pt, from the density at the nucleus by a straight line that is fitted to the measured shifts of 12 sites. It misses those by nearly a fifth of their range, so the shift isn't given as a value.", "The remaining notes are on the crystal's structure and ground state.", "The ground state's band edges weren't searched for again with spin–orbit coupling, so its gap with that may be too wide.", "In r²SCAN+rVV10, a gap as narrow as this crystal's is often half the real one, or less."]}, "run_times": {"this_property": ["r²SCAN+rVV10 single point with electric field gradients (24 atoms, 50 k-points): 2.4 min on 4 vCPUs (Intel Xeon).", "r²SCAN+rVV10 single point (24 atoms, 50 k-points): 46 s on 16 vCPUs (AMD EPYC).", "Together these used 22 vCPU-minutes."]}}